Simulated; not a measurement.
{"formula": "ZnInPS", "space_group": "R3m", "property": "orbital make-up of the electronic states", "method": {"name": "r²SCAN, with Löwdin's projections of the states", "program": "our DFT code", "known_error": "In our tests on 61 crystals, our DFT code and VASP agreed within 0.05 eV on a centre and 1 point on a share nine times in ten, but another choice of orbitals often changes a share by 10 to 60% of itself, and typically moves a centre by 0.1 eV, or by 0.3 for an early metal's d and 0.7 for a metal's p."}, "notes": ["Our DFT code projects the states on free atoms' orbitals, made orthogonal by Löwdin's method, and our own script averages over energy, so counts and shares are approximate.", "A shell's centre is the mean energy of the middle 80% of its filled states, over all its element's atoms, and its marks are the means around their 10% and 90% points. Its count includes its share of the bonds, so a formally empty shell has one too.", "In our tests against measurement (in arXiv:1505.05245 and arXiv:2007.11150), r²SCAN put the d states of Zn and Cd 1.6 to 3.2 eV too high.", "Energies are from the valence-band top, and states are counted down to −17 eV. A shell may have gaps between its marks, so its centre is a mean and needn't be a level. Weight in a distant band can pull a mark far out, and the centre too.", "The shares of the highest filled and the lowest empty state are means over any states that are degenerate with them. Those within 0.3 eV can differ, since a flatter band nearby can outweigh that state.", "These states are calculated without spin–orbit coupling, which would split In 5p.", "The remaining notes are on the crystal's structure and ground state.", "The gap in r²SCAN is typically 20 to 30% too narrow, by our tests."], "caution": "Some of these results are doubtful; see the notes after them.", "values": {"filled_shells": {"Zn 3d": {"electrons_per_atom": 10.0, "centre_eV": -6.86, "lower_mark_eV": -7.0, "upper_mark_eV": -6.4}, "In 5s": {"electrons_per_atom": 1.0, "centre_eV": -6.31, "lower_mark_eV": -11.4, "upper_mark_eV": -3.1}, "In 5p": {"electrons_per_atom": 1.7, "centre_eV": null, "lower_mark_eV": null, "upper_mark_eV": -1.2}, "P 3p": {"electrons_per_atom": 4.1, "centre_eV": -2.44, "lower_mark_eV": -5.7, "upper_mark_eV": -0.8}, "S 3p": {"electrons_per_atom": 5.0, "centre_eV": -3.27, "lower_mark_eV": -5.8, "upper_mark_eV": -1.6}}, "shares_within_0.3_eV_of_the_valence_band_top_percent": {"P 3p": 77, "In 5p": 12, "S 3p": 6, "Zn 3d": 1, "the rest": 3}, "shares_within_0.3_eV_of_the_conduction_band_bottom_percent": {"In 5s": 10, "In 5p": 8, "S 3p": 5, "P 3p": 3, "the rest": 75}, "shares_of_the_highest_filled_state_percent": {"P 3p": 79, "In 5p": 10, "S 3p": 8, "Zn 3d": 1, "the rest": 3}, "shares_of_the_lowest_empty_state_percent": {"In 5s": 13, "In 5p": 6, "the rest": 81}}, "structure": {"cell": {"a": 4.033, "c": 19.538}, "sites": [["Zn", "3a", 0, 0, 0], ["In", "3a", 0, 0, 0.4977], ["P", "3a", 0, 0, 0.1196], ["S", "3a", 0, 0, 0.6279]], "relaxed_in": "r²SCAN", "starting_structure": "a calculated one from the Alexandria database"}, "ground_state": {"method": "r²SCAN", "program": "our DFT code", "energy_above_hull_meV_per_atom": 67, "magnetic_order": "none"}, "notes_on_the_results": {"notes": ["Part of In 5p lies far down, among the s bands, which pull its lower mark down to −11.6 eV, and can pull its centre too, which comes out at −4.84 eV, so neither is given as a value.", "The rest of the states lies in shells that aren't named, such as most elements' outer s, or in no orbital, as between the atoms. At the conduction-band bottom it is so large that the named shells are a poor description. Most metals' empty p shells aren't projected on, so their neighbours' counts and shares take in part of that weight."]}, "run_times": {"this_property": ["Our DFT code, r²SCAN single point with density of states (4 atoms, 7×7×7 k-mesh, 16×16×16 k-mesh for the density of states): 26 s on 4 vCPUs (AMD EPYC)."]}}